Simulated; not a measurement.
{"formula": "GeSb2Te4", "space_group": "R3m", "property": "second-order optical susceptibility", "method": {"name": "r²SCAN perturbation theory to third order, for the electrons at low frequency with the ions held, on the structure from r²SCAN+rVV10", "program": "The DFT code, with our own scripts for the figures over directions", "known_error": "The error of these figures isn't known, since our tests against measurement counted no such run."}, "notes": ["The response has local fields but no excitons, and keeps r²SCAN's own gap, which is about 0.5 eV on its k-mesh, though a mesh can miss the band edges.", "The remaining notes are on the crystal's structure and ground state.", "Without spin–orbit coupling, a narrow gap in r²SCAN+rVV10 of a compound of Sb, Te, Hg or Tl can be too wide as well as too narrow.", "With spin–orbit coupling a gap in r²SCAN+rVV10 is usually too narrow, so it needn't be nearer the real one than the gap without."], "caution": "Some of these results are doubtful; see the notes after them.", "values": {"powder_d_pm_per_V": null, "largest_d_with_pump_and_harmonic_polarised_alike_pm_per_V": null}, "structure": {"cell": {"a": 4.243, "c": 41.948}, "sites": [["Ge", "3a", 0, 0, 0], ["Sb", "3a", 0, 0, 0.1452], ["Sb", "3a", 0, 0, 0.5739], ["Te", "3a", 0, 0, 0.2821], ["Te", "3a", 0, 0, 0.4379], ["Te", "3a", 0, 0, 0.7], ["Te", "3a", 0, 0, 0.8603]], "relaxed_in": "r²SCAN+rVV10", "starting_structure": "a calculated one from the Materials Project"}, "ground_state": {"method": "r²SCAN+rVV10", "program": "dft", "energy_above_hull_meV_per_atom": 15, "magnetic_order": "none"}, "notes_on_the_results": {"notes": ["This run failed a check, so its figures are only in these notes, as calculated, and aren't given as values. In r²SCAN+rVV10 the gap is only 0.25 eV, under our limit of 0.3 eV, below which a response of third order may be far off. In r²SCAN+rVV10 the least direct gap is only 0.26 eV, under our limit of 0.7 eV, below which a response of third order depends strongly on the gap, and may not be converged.", "d = χ⁽²⁾/2 in pm/V, with x along a and z along c: d₂₂ = +15841, d₃₁ = −8246, d₃₃ = −2790, and symmetry gives the rest.", "Kurtz and Perry's root mean square over orientations, as for a powder, is 13857 pm/V. With the pump and its harmonic polarised alike, d reaches 20745 pm/V, at θ = 69° from z and φ = 30° from x.", "The electrons' refractive index at low frequency is 7.626 for light polarised across c and 5.651 along it. Miller's ratio, the powder's d over the cube of the mean susceptibility of 48.4, is 0.122 pm/V. The run bounds its own numerical error at 96.6 pm/V in an entry of d.", "Spin–orbit coupling, which this response leaves out, closes the crystal's calculated gap, and if it closes the real one these values don't hold.", "The remaining notes are on the crystal's structure and ground state.", "Another structure of this formula, one from Alexandria in space group R-3m, lies 7 meV per atom below the crystal."]}, "run_times": {"this_property": ["r²SCAN DFPT Raman tensors and χ⁽²⁾ with their ground state (7 atoms, 49 k-points, 2,646-point k-mesh for the density and further k-points of its own for the field's response): 28 min on 16 vCPUs (AMD EPYC)."]}}